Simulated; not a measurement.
{"formula": "Cs2Hg6S7", "space_group": "P4_2nm", "property": "relaxed structure and ground state", "method": {"name": "MS2", "program": "VASP 6.6.1", "in_general": "The crystal is relaxed with density functional theory in VASP, a plane-wave PAW code, using MS2, a meta-GGA functional, with spin. DFT starts from a learned potential's guess (PET-MAD or PET-OMat) where that lies near the starting structure, and from the starting structure too where the guess goes far. A few collinear magnetic orders are tried wherever a moment survives, and the relaxation keeps the starting symmetry unless such an order lowers it. All this is at 0 K, for perfectly ordered crystals, without zero-point energy, spin–orbit coupling, a Hubbard U or long-range dispersion forces. VASP gives the energies, forces and stresses, and our own optimiser moves the atoms and the cell, with the stress corrected for the finite cutoff. In our tests, runs on one structure settled in states up to 0.17 eV per atom apart, and volumes were up to 8% too small."}, "structure": {"cell": {"a": 14.103, "c": 4.211}, "sites": [["Cs", "4c", 0.1707, 0.1707, 0], ["Hg", "4c", 0.4024, 0.4024, 0.1066], ["Hg", "8d", 0.0734, 0.6533, 0.0058], ["S", "2a", 0, 0, 0.2825], ["S", "4c", 0.3175, 0.3175, 0.4978], ["S", "8d", 0.0219, 0.308, 0.5055]], "relaxed_in": "MS2", "starting_structure": "a measured one from the Crystallography Open Database", "before_relaxation": {"space_group": "P4_2nm", "cell": {"a": 14.063, "c": 4.189}, "sites": [["Cs", "4c", 0.1689, 0.1689, 0], ["Hg", "4c", 0.4008, 0.4008, 0.1013], ["Hg", "8d", 0.0741, 0.6525, 0.0085], ["S", "2a", 0, 0, 0.2851], ["S", "4c", 0.3172, 0.3172, 0.5038], ["S", "8d", 0.0207, 0.308, 0.5071]]}}, "values": {"volume_Å3_per_atom": 27.92, "density_g_per_cm3": 6.72, "formation_energy_eV_per_atom": -0.447, "band_gap_eV": 0.86, "least_direct_gap_eV": 0.86, "magnetic_order": "none"}, "measured": ["Measured at 215 K: a = 14.063 Å and c = 4.189 Å (Bugaris and Ibers, Acta Crystallographica E, 2008; COD 2219453). The relaxed volume is 1.1% larger. In the measured cell, the relaxed fractional coordinates put every atom within 0.05 Å of its measured place."], "notes_on_the_results": {"notes": ["Relaxed Cs₂Hg₆S₇: space group P4_2nm, 30 atoms in the primitive cell, 27.92 Å³ per atom, 6.72 g/cm³", "Neighbours: Cs has 7 S at 3.53 to 3.61 Å. Hg1 has 3 S (1 at 2.36, 1 at 2.38 and 1 at 3.07 Å, the nearest two 171° apart) [HgS₃, flat, with angles of 88, 101 and 171°; 3 more S at 3.44 to 3.45 Å]. Hg2 has 4 S (1 at 2.50, 2 at 2.56 and 1 at 2.78 Å) [HgS₄, with angles of 96 to 121°]. S1 has 2 Hg at 2.38 Å (110° apart) and 2 Cs at 3.61 Å. S2 has 4 Hg (1 at 2.36, 2 at 2.78 and 1 at 3.07 Å) and 2 Cs at 3.60 and 3.61 Å. S3 has 3 Hg (1 at 2.50 and 2 at 2.56 Å) and 2 Cs at 3.53 and 3.56 Å. The shortest Hg–Hg distance is 3.89 Å.", "Formation energy: −0.447 eV per atom, from bcc Cs (space group Im-3m), solid Hg (space group R-3m) and orthorhombic S₈ (space group Fddd).", "Magnetism: no moments survive from a start with parallel spins.", "Band gap (MS2): 0.86 eV, direct, at Γ."]}, "run_times": {"this_calculation": ["VASP, MS2 single point (30 atoms, 6 k-points, spin-polarised, light settings): 27 min on 4 vCPUs (AMD EPYC).", "VASP, MS2 single point (30 atoms, 32 k-points): 11 min on 16 vCPUs (AMD EPYC).", "The learned potential PET-OMat, finite-difference Hessian to precondition DFT's relaxation (30 atoms): 12 s on 4 vCPUs (AMD EPYC).", "VASP, MS2 relaxation (30 atoms, 12 k-points, 3 steps): 14 min on 16 vCPUs (AMD EPYC).", "VASP, MS2 single point with band energies (30 atoms, 32 k-points, bands at 48 k-points): 54 min on 16 vCPUs (AMD EPYC).", "Together these used 23 vCPU-hours."]}}